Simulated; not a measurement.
{"material": "amorphous SiO₂/largely crystalline HfO₂ with an oxide layer of 75% Mg and 25% Sr", "family": "dipole layers between amorphous silica and largely crystalline hafnia", "design": {"dopant": "Sr", "codopant": "Mg", "share": 75}, "added_cations_1e14_per_cm2": {"Mg": 5.44, "Sr": 1.81}, "method": "Learned potentials made this structure. NEP89 quenched the two films, and PET-MAD relaxed them, and then, with every mass set to 25 u, melted the middle of the stack at 5000 K, held it at 3200 K for 4.5 ps, cooled it to 1400 K in 9 ps and then to 100 K, and relaxed it. r²SCAN at 500 eV (PAW, Γ point, dipole correction) then relaxed it for up to 12 steps, towards 0.12 eV/Å. Atoms tagged 0 stayed where the potentials put them, and those tagged 2 moved as one body. The undoped stacks' and crystalline oxides' values were calculated beforehand in the DFT code, with the same PAW files. A threshold shift is the vacuum step of a blank, which is the same stack with a layer of HfO₂, less this stack's.", "check_against_measurements": "This method missed its check: for six elements, differences between mean shifts were 0.32 V off, where 0.25 was allowed and predicting no change gives 0.44. That supports a large change's direction, and not its size. The other quantities are unchecked. Measured with Sr alone, in other stacks: the most negative of five caps of unknown dose (Kirsch et al., Applied Physics Letters, 2008), whose shifts were 0.25 to 0.6 V in size (Sivasubramani et al., VLSI Symposium 2007).", "limits": "There is no silicon channel, gate metal or fixed charge, and the layer was put at the interface by hand. The potentials have no explicit long-range electrostatics. PET-MAD's energies favour large dipoles more than r²SCAN's do, so it probably exaggerates differences between layers. The slab's free faces can set its gap. The melt's height is fixed by an assumed volume for each oxide, which the added thickness mostly repeats.", "note": "This is one small glass. Its step scatters from glass to glass by 0.6 to 1.2 V, depending on the layer, so only the mean of many is a prediction. A state's shares are as the DFT code divides it among the atoms, and another division would give other shares.", "zero_of_the_shifts": "The blank only adds HfO₂ to HfO₂, which should shift nothing, yet its vacuum step lies 0.26 ± 0.05 V from that of the stack with no layer, for an unknown cause. So the zero of these shifts is unsure by about that much, and those from the blank were mostly more negative than the measured ones.", "threshold_shift_of_all_cells_V": {"mean": -0.595, "standard_error": 0.08, "cells": 128, "mean_from_the_stack_with_no_layer": -0.33}, "r2SCAN": {"vacuum_step_hafnia_less_silica_eV": -0.753, "slab_gap_eV": 3.16, "highest_filled_state_shares": {"O": 0.93, "Si": 0.0, "Hf": 0.01, "Mg": 0.02, "Sr": 0.05}, "lowest_empty_state_shares": {"O": 0.58, "Si": 0.26, "Hf": 0.08, "Mg": 0.06, "Sr": 0.03}, "threshold_shift_V": -0.417, "largest_force_left_eV_per_angstrom": 0.107, "dopants": {"Mg": {"effective_coordination_number": 3.9, "oxygen_bond_angstrom": 2.002, "share_of_its_oxygens_on_Si": 0.5, "share_of_its_oxygens_on_Hf": 0.5}, "Sr": {"effective_coordination_number": 3.98, "oxygen_bond_angstrom": 2.467, "share_of_its_oxygens_on_Si": 0.5, "share_of_its_oxygens_on_Hf": 0.38}}, "Si_O_Si_bridges": 43, "oxygens_on_one_Si": 9, "O_O_bonds": 0}, "structure_from_the_learned_potentials": {"cell_angstrom": [10.5, 10.5, 28.0], "elements": "O O O O O Si Si O O O O O O O Si O O Si O O O Si Si Si Si O O Si O O O Si O Si O O O O O O O Si O O O Si O Si O O Si Si O O Si O Si O O Si Si O O O Si O Si O O Si O Si Hf Hf Hf Hf Hf O O O O Hf O O Hf O Hf Hf Hf O O O O Hf O Hf O O O O O O O O O O O O O O O Hf Hf O Hf O Hf O O O Hf O Hf O O O O Hf O Hf O Hf Hf Hf O O O O O O O O O Hf O O Mg Sr Mg O Mg O O Sr O Mg Mg Mg O O", "tags": "1110111100111110000111101000101100000110110110000100000100101100011000012121212121222121221112221112222122112112122122121111221111112122122122111111111111111111", "positions_angstrom": [[1.204, 7.842, 13.102], [2.382, 7.958, 10.59], [2.213, 4.695, 9.91], [6.349, 4.383, 5.651], [7.085, 8.8, 9.373], [2.573, 7.92, 12.235], [1.608, 3.967, 11.225], [2.804, 4.223, 12.303], [3.03, 7.819, 6.003], [0.044, 4.913, 8.381], [9.791, 9.724, 10.277], [7.886, 5.385, 10.948], [7.796, 9.051, 12.285], [5.142, 4.869, 13.585], [3.933, 9.627, 14.229], [4.617, 9.996, 6.172], [5.6, 1.878, 5.657], [1.66, 4.864, 8.438], [2.139, 3.711, 7.405], [0.679, 1.059, 13.687], [5.137, 5.073, 11.018], [5.507, 1.307, 11.554], [2.484, 9.01, 9.364], [7.954, 4.515, 5.915], [4.159, 5.166, 12.343], [3.749, 8.804, 8.352], [10.024, 2.492, 7.337], [2.183, 3.877, 5.784], [5.825, 2.319, 10.267], [4.959, 3.397, 7.73], [5.802, 10.251, 11.118], [9.006, 4.178, 11.227], [3.728, 3.622, 5.355], [8.817, 10.15, 6.051], [9.662, 0.844, 5.32], [1.021, 2.878, 5.189], [1.15, 9.013, 8.35], [6.235, 1.84, 12.852], [6.363, 6.318, 8.995], [2.187, 6.271, 7.842], [0.123, 4.56, 11.522], [2.779, 1.412, 10.521], [5.723, 0.973, 8.13], [6.114, 7.446, 11.325], [2.293, 10.432, 10.115], [6.803, 7.678, 8.202], [1.872, 5.429, 5.376], [10.202, 9.527, 8.834], [5.679, 7.827, 7.033], [3.86, 1.41, 11.715], [5.149, 3.364, 6.103], [10.038, 2.383, 5.709], [9.385, 9.998, 7.553], [8.171, 4.303, 7.531], [5.798, 0.552, 6.548], [3.472, 1.978, 9.183], [9.48, 3.697, 8.279], [8.848, 3.365, 5.169], [8.548, 3.5, 12.583], [4.233, 8.568, 6.838], [6.404, 6.015, 10.585], [9.092, 3.311, 9.809], [7.244, 10.468, 6.168], [8.555, 5.945, 5.399], [9.135, 7.288, 6.118], [1.525, 2.361, 10.929], [5.03, 2.235, 8.857], [8.223, 7.359, 7.477], [0.26, 7.228, 6.296], [1.817, 6.752, 6.331], [8.934, 8.699, 5.316], [6.778, 8.937, 11.039], [0.954, 1.284, 22.395], [5.263, 4.782, 18.711], [3.548, 3.034, 21.31], [10.234, 8.391, 18.519], [8.796, 6.534, 21.286], [3.774, 3.042, 19.189], [2.432, 4.782, 21.014], [6.432, 6.533, 18.818], [7.677, 4.785, 21.002], [2.527, 3.214, 17.374], [4.919, 3.038, 22.783], [7.361, 10.028, 22.82], [6.213, 1.282, 22.406], [3.438, 1.263, 17.282], [3.549, 6.536, 21.307], [7.541, 3.061, 17.116], [8.794, 10.034, 21.286], [2.105, 3.031, 22.831], [7.517, 10.149, 15.146], [1.398, 5.136, 17.753], [1.318, 7.956, 17.22], [6.213, 4.784, 22.403], [10.163, 3.033, 22.762], [0.958, 4.781, 22.397], [8.962, 1.364, 17.073], [5.088, 8.543, 14.414], [9.034, 4.669, 16.993], [4.958, 1.29, 20.824], [4.959, 8.284, 20.823], [7.362, 6.534, 22.818], [2.104, 6.534, 22.823], [1.853, 2.858, 15.605], [7.678, 8.283, 20.999], [10.205, 1.287, 20.805], [6.275, 2.992, 18.792], [8.939, 3.034, 19.155], [10.206, 8.288, 20.807], [7.395, 2.883, 15.148], [0.923, 10.249, 18.315], [6.215, 8.281, 22.402], [7.589, 6.568, 16.938], [7.361, 3.035, 22.82], [0.957, 8.285, 22.394], [3.844, 6.496, 19.18], [3.546, 10.037, 21.306], [4.917, 10.037, 22.778], [6.285, 10.131, 18.847], [2.103, 10.034, 22.827], [2.678, 9.874, 17.417], [9.431, 6.542, 19.044], [5.063, 1.309, 18.655], [3.275, 9.3, 12.749], [10.164, 6.535, 22.761], [4.918, 6.535, 22.783], [0.895, 2.79, 18.48], [5.344, 8.3, 18.76], [3.747, 10.033, 19.187], [2.842, 6.492, 17.334], [6.49, 4.822, 17.022], [10.181, 4.644, 18.625], [8.795, 3.035, 21.287], [10.104, 1.287, 18.702], [2.43, 1.286, 21.012], [10.206, 4.782, 20.809], [6.267, 1.268, 16.924], [2.433, 8.288, 21.013], [4.956, 4.788, 20.824], [8.991, 9.993, 19.096], [10.162, 10.04, 22.76], [7.677, 1.283, 21.008], [7.055, 6.749, 15.069], [7.612, 10.08, 17.128], [3.93, 8.3, 17.341], [4.328, 0.672, 14.419], [6.268, 1.181, 14.789], [9.964, 2.784, 14.606], [4.971, 6.557, 14.708], [9.024, 8.324, 16.997], [1.668, 7.856, 15.016], [3.917, 4.713, 17.186], [2.618, 9.573, 15.302], [10.132, 9.823, 12.62], [6.541, 8.34, 17.107], [2.417, 1.444, 14.393], [6.783, 3.653, 13.453], [7.037, 8.555, 14.135], [3.071, 6.59, 15.395], [3.585, 6.681, 12.533]]}, "structure_after_r2SCAN": {"cell_angstrom": [10.5, 10.5, 28.0], "elements": "O O O O O Si Si O O O O O O O Si O O Si O O O Si Si Si Si O O Si O O O Si O Si O O O O O O O Si O O O Si O Si O O Si Si O O Si O Si O O Si Si O O O Si O Si O O Si O Si Hf Hf Hf Hf Hf O O O O Hf O O Hf O Hf Hf Hf O O O O Hf O Hf O O O O O O O O O O O O O O O Hf Hf O Hf O Hf O O O Hf O Hf O O O O Hf O Hf O Hf Hf Hf O O O O O O O O O Hf O O Mg Sr Mg O Mg O O Sr O Mg Mg Mg O O", "tags": "1110111100111110000111101000101100000110110110000100000100101100011000012121212121222121221112221112222122112112122122121111221111112122122122111111111111111111", "positions_angstrom": [[1.224, 7.629, 12.988], [2.338, 7.827, 10.481], [2.219, 4.673, 9.903], [6.349, 4.383, 5.651], [7.046, 8.794, 9.359], [2.576, 7.724, 12.105], [1.606, 3.895, 11.184], [2.84, 4.032, 12.236], [3.03, 7.819, 6.003], [0.044, 4.913, 8.381], [9.786, 9.682, 10.279], [7.898, 5.349, 10.918], [7.785, 8.892, 12.203], [5.198, 4.669, 13.436], [4.033, 9.299, 14.085], [4.617, 9.996, 6.172], [5.6, 1.878, 5.657], [1.66, 4.864, 8.438], [2.139, 3.711, 7.405], [0.828, 0.874, 13.456], [5.153, 4.947, 10.882], [5.46, 1.214, 11.54], [2.474, 8.96, 9.348], [7.954, 4.515, 5.915], [4.191, 4.987, 12.223], [3.749, 8.804, 8.352], [10.024, 2.492, 7.337], [2.183, 3.877, 5.784], [5.769, 2.252, 10.279], [4.959, 3.397, 7.73], [5.739, 10.158, 11.117], [9.014, 4.142, 11.205], [3.728, 3.622, 5.355], [8.817, 10.15, 6.051], [9.662, 0.844, 5.32], [1.021, 2.878, 5.189], [1.15, 9.013, 8.35], [6.246, 1.72, 12.807], [6.396, 6.281, 8.941], [2.187, 6.271, 7.842], [0.138, 4.514, 11.504], [2.742, 1.348, 10.504], [5.723, 0.973, 8.13], [6.057, 7.353, 11.256], [2.306, 10.352, 10.143], [6.803, 7.678, 8.202], [1.872, 5.429, 5.376], [10.202, 9.527, 8.834], [5.679, 7.827, 7.033], [3.803, 1.348, 11.736], [5.149, 3.364, 6.103], [10.038, 2.383, 5.709], [9.385, 9.998, 7.553], [8.171, 4.303, 7.531], [5.798, 0.552, 6.548], [3.452, 1.918, 9.172], [9.48, 3.697, 8.279], [8.848, 3.365, 5.169], [8.574, 3.423, 12.538], [4.233, 8.568, 6.838], [6.404, 5.935, 10.52], [9.1, 3.274, 9.793], [7.244, 10.468, 6.168], [8.555, 5.945, 5.399], [9.135, 7.288, 6.118], [1.475, 2.306, 10.832], [5.003, 2.218, 8.853], [8.223, 7.359, 7.477], [0.26, 7.228, 6.296], [1.817, 6.752, 6.331], [8.934, 8.699, 5.316], [6.719, 8.85, 11.011], [1.096, 0.86, 22.17], [5.417, 4.374, 18.502], [3.69, 2.61, 21.085], [10.365, 7.978, 18.297], [8.938, 6.11, 21.062], [3.913, 2.646, 18.96], [2.574, 4.358, 20.789], [6.582, 6.131, 18.618], [7.819, 4.36, 20.777], [2.703, 2.824, 17.128], [5.061, 2.614, 22.558], [7.503, 9.604, 22.595], [6.355, 0.858, 22.181], [3.564, 0.856, 17.08], [3.691, 6.111, 21.082], [7.721, 2.638, 16.972], [8.936, 9.609, 21.061], [2.247, 2.607, 22.606], [7.684, 9.783, 14.96], [1.577, 4.719, 17.583], [1.468, 7.541, 17.051], [6.355, 4.359, 22.178], [10.305, 2.609, 22.537], [1.1, 4.357, 22.172], [9.119, 0.931, 16.873], [5.179, 8.198, 14.26], [9.246, 4.236, 16.748], [5.1, 0.866, 20.6], [5.101, 7.86, 20.598], [7.504, 6.11, 22.593], [2.246, 6.11, 22.598], [2.1, 2.589, 15.33], [7.82, 7.859, 20.774], [10.347, 0.863, 20.58], [6.414, 2.573, 18.611], [9.088, 2.618, 18.926], [10.348, 7.864, 20.582], [7.588, 2.513, 15.009], [1.055, 9.825, 18.1], [6.357, 7.857, 22.177], [7.769, 6.167, 16.784], [7.503, 2.611, 22.595], [1.099, 7.861, 22.169], [3.995, 6.083, 18.965], [3.688, 9.613, 21.081], [5.059, 9.613, 22.553], [6.424, 9.734, 18.636], [2.245, 9.61, 22.602], [2.817, 9.464, 17.218], [9.535, 6.118, 18.787], [5.194, 0.904, 18.438], [3.352, 9.061, 12.604], [10.306, 6.111, 22.536], [5.06, 6.111, 22.558], [1.024, 2.36, 18.163], [5.487, 7.899, 18.544], [3.893, 9.604, 18.97], [2.987, 6.081, 17.131], [6.695, 4.408, 16.864], [10.344, 4.219, 18.398], [8.937, 2.61, 21.062], [10.267, 0.862, 18.484], [2.572, 0.862, 20.787], [10.348, 4.358, 20.584], [6.42, 0.875, 16.732], [2.575, 7.863, 20.788], [5.098, 4.364, 20.599], [9.121, 9.567, 18.864], [10.304, 9.615, 22.535], [7.819, 0.859, 20.783], [7.183, 6.345, 14.91], [7.764, 9.69, 16.942], [4.093, 7.885, 17.108], [4.473, 0.328, 14.26], [6.431, 0.844, 14.629], [10.143, 2.603, 14.434], [5.08, 6.25, 14.646], [9.209, 7.914, 16.739], [1.74, 7.484, 14.874], [4.104, 4.331, 16.942], [2.736, 9.188, 15.144], [10.104, 9.618, 12.649], [6.721, 7.932, 16.92], [2.63, 1.266, 13.989], [6.855, 3.48, 13.468], [7.12, 8.188, 14.011], [3.148, 6.206, 15.193], [3.566, 6.472, 12.35]]}, "run_times": ["melt and quench of 2 cells with the learned potential PET-MAD, 64 runs (160 atoms): 2,382 to 5,599 s each on 4 vCPUs (AMD EPYC, Intel Xeon).", "r²SCAN relaxation, 128 runs (160 atoms): 110 to 929 s each on 16 vCPUs (AMD EPYC, Intel Xeon).", "HSE06 single point, 4 runs (160 atoms): 426 to 671 s each on 16 vCPUs (AMD EPYC)."]}